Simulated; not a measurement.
{"formula": "Ti2IrPdAl2", "space_group": "P-6m2", "property": "orbital make-up of the electronic states", "method": {"name": "r²SCAN, with Löwdin's projections of the states", "program": "our DFT code", "known_error": "In our tests on 61 crystals, our DFT code and VASP agreed within 0.05 eV on a centre and 1 point on a share nine times in ten, but another choice of orbitals often changes a share by 10 to 60% of itself, and typically moves a centre by 0.1 eV, or by 0.3 for an early metal's d and 0.7 for a metal's p."}, "notes": ["Our DFT code projects the states on free atoms' orbitals, made orthogonal by Löwdin's method, and our own script averages over energy, so counts and shares are approximate.", "A shell's centre is the mean energy of the middle 80% of its filled states, over all its element's atoms, and its marks are the means around their 10% and 90% points. Its count includes its share of the bonds, so a formally empty shell has one too.", "Energies are from the Fermi level, and states are counted down to −12 eV, or −17 for Ti 3d and Al 3p. A shell may have gaps between its marks, so its centre is a mean and needn't be a level. Weight in a distant band can pull a mark far out, and the centre too.", "Densities of states are of both spins, and are converged to about 5%, except beside narrow peaks and in dips. Those at the Fermi level are averaged over about 0.1 eV, so beside a steep edge they take in its tail.", "The rest of the states lies in shells that aren't named, such as most elements' outer s, or in no orbital, as between the atoms. Most metals' empty p shells aren't projected on, so their neighbours' counts and shares take in part of that weight.", "These states are calculated without spin–orbit coupling, which would split Ir 5d."], "caution": "The crystal's structure or ground state is in some doubt; see the notes after the results.", "values": {"filled_shells": {"Ti 3d": {"electrons_per_atom": 2.9, "centre_eV": -1.95, "lower_mark_eV": -5.1, "upper_mark_eV": -0.3}, "Ir 5d": {"electrons_per_atom": 8.1, "centre_eV": -3.36, "lower_mark_eV": -5.1, "upper_mark_eV": -1.5}, "Pd 4d": {"electrons_per_atom": 9.3, "centre_eV": -4.05, "lower_mark_eV": -5.4, "upper_mark_eV": -2.4}, "Al 3p": {"electrons_per_atom": 2.4, "centre_eV": -3.45, "lower_mark_eV": -6.5, "upper_mark_eV": -0.7}}, "states_at_the_fermi_level_per_eV_per_atom": 0.77, "mean_states_per_eV_per_atom_in_ranges_from_the_fermi_level": {"−1.5 to 0 eV": 0.63, "−0.3 to 0 eV": 0.51, "0 to 0.3 eV": 0.61, "0 to 1.5 eV": 0.84}, "shares_at_the_fermi_level_percent": {"Ti 3d": 56, "Al 3p": 17, "Ir 5d": 10, "Pd 4d": 5, "the rest": 13}, "states_at_the_fermi_level_per_eV_per_atom_of_its_element": {"Ti 3d": 1.3, "Ir 5d": 0.45, "Pd 4d": 0.22, "Al 3p": 0.39}}, "structure": {"cell": {"a": 4.417, "c": 5.34}, "sites": [["Ti", "2g", 0, 0, 0.2383], ["Ir", "1c", "1/3", "2/3", 0], ["Pd", "1f", "2/3", "1/3", 0.5], ["Al", "1d", "1/3", "2/3", 0.5], ["Al", "1e", "2/3", "1/3", 0]], "relaxed_in": "r²SCAN", "starting_structure": "a calculated one from the Open Quantum Materials Database"}, "ground_state": {"method": "r²SCAN", "program": "our DFT code", "energy_above_hull_meV_per_atom": 82, "magnetic_order": "antiferromagnetic"}, "notes_on_the_results": {"notes": ["Within 1.5 eV of the Fermi level the density of states, per eV and atom and averaged over about 0.1 eV, is highest (1.20) at +1.45 eV. Within 1.5 eV of the Fermi level it is lowest (0.38) at −0.30 eV.", "The remaining notes are on the crystal's structure and ground state.", "DFT often gives a metal weak moments that the real one lacks, so this one's may not be real."]}, "run_times": {"this_property": ["Our DFT code, r²SCAN single point with density of states (12 atoms, 324 k-points, 1,734-point k-mesh for the density of states, spin-polarised): 35 s on 16 vCPUs (AMD EPYC)."]}}